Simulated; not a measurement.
{"formula": "CuNiP2O7", "space_group": "C2", "property": "electronic permittivity and Born charges", "method": {"name": "HSE06 perturbation theory, with the ions held, on the structure from r²SCAN+U (U = 2.4 eV on Ni), in its magnetic order", "program": "dft", "known_error": "In our tests of HSE06 on 15 magnetic insulators, beside four in which it gave no value or didn't finish, the electronic permittivity was typically 6% from the measured one, and no crystal's mean error was much over 10%, except in two compounds of Eu, whose values were 20 and 51% too high."}, "notes": ["The indices and the reflectance, at normal incidence, hold well below the gap and above the vibrations, and the polarisability is by Clausius and Mossotti's relation. A single permittivity is a mean over directions, and the single index and the reflectance follow from the mean electronic permittivity. The principal indices are listed lowest first, and the birefringence is their spread.", "Tensors have x along a and y in the plane of a and b, and a Born tensor is that of the atom at its site's listed position, with a row for each direction of the field. An element's sites are numbered in the structure's order.", "The structure's stability wasn't tested in HSE06.", "The remaining notes are on the crystal's structure and ground state.", "r²SCAN binds monovalent Cu in oxides too weakly against divalent Cu and the metal, by about 0.1 eV for each Cu atom in our test against measurement. So it makes Cu₂O unstable against CuO and Cu, though the real one is stable.", "r²SCAN+U can choose the wrong magnetic order, or give one to a crystal that really has none."], "caution": "Some of these results are doubtful; see the notes after them.", "values": {"electronic_permittivity": 3.17, "refractive_index": 1.78, "principal_refractive_indices": [1.731, 1.803, 1.807], "birefringence": 0.076, "reflectance_below_the_gap": 0.079, "electronic_polarisability_Å3_per_formula_unit": 11.7, "electronic_permittivity_tensor": [[3.08, 0, 0.12], [0, 3.27, 0], [0.12, 0, 3.16]], "born_charges_e": [{"site": "Cu", "mean": 2.36, "tensor": [[2.19, 0, 0.25], [0, 2.56, 0], [0.34, 0, 2.32]]}, {"site": "Ni", "mean": 2.3, "tensor": [[2.33, 0, 0.01], [0, 2.46, 0], [0.03, 0, 2.1]]}, {"site": "P", "mean": 3.99, "tensor": [[4.01, -0.37, 0.08], [0, 3.79, -0.22], [-0.07, -0.02, 4.17]]}, {"site": "O1", "mean": -2.0, "tensor": [[-3.66, 0, 0.77], [0, -1.06, 0], [0.71, 0, -1.29]]}, {"site": "O2", "mean": -1.84, "tensor": [[-1.5, -0.05, -0.7], [-0.07, -1.53, -0.18], [-0.64, -0.14, -2.47]]}, {"site": "O3", "mean": -1.7, "tensor": [[-1.34, 0, -0.01], [-0.07, -2.17, -0.61], [0.02, -0.73, -1.6]]}, {"site": "O4", "mean": -1.78, "tensor": [[-1.6, 0.02, 0.11], [-0.02, -2.07, 0.77], [0.16, 0.79, -1.67]]}]}, "structure": {"cell": {"a": 6.587, "b": 8.198, "c": 4.51, "beta": 106.11}, "sites": [["Cu", "2a", 0, 0, 0], ["Ni", "2a", 0, 0.3746, 0], ["P", "4c", 0.2084, 0.6991, 0.4077], ["O", "2b", 0, 0.7418, 0.5], ["O", "4c", 0.1206, 0.1875, 0.282], ["O", "4c", 0.1941, 0.5412, 0.2371], ["O", "4c", 0.2314, 0.848, 0.2118]], "relaxed_in": "r²SCAN+U (U = 2.4 eV on Ni)", "starting_structure": "a calculated one from the Open Quantum Materials Database"}, "ground_state": {"method": "r²SCAN+U", "program": "dft", "energy_above_hull_meV_per_atom": 19, "magnetic_order": "antiferromagnetic"}, "notes_on_the_results": {"notes": ["Where the gap without exact exchange is narrow or closed, as it is here, HSE06's electronic permittivity can be far off.", "The remaining notes are on the crystal's structure and ground state.", "The crystal lies 19 meV per atom above another structure of this formula, one built by analogy with a form of CuZnP₂O₇, in space group P-1.", "The crystal has moments on Cu, which has no U, and in our tests on such compounds the gap in r²SCAN+U was typically a third of HSE06's."]}, "run_times": {"this_property": ["HSE06 single point (22 atoms, 45 k-points, spin-polarised): 54 s on 16 vCPUs (AMD EPYC).", "HSE06 DFPT permittivity and Born charges with their ground state (22 atoms, 45 k-points, further k-points of its own for the field's response, spin-polarised): 9.1 min on 32 vCPUs (Intel Xeon).", "Together these used 5.1 vCPU-hours."]}}